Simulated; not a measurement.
{"formula": "Ba6InSi2", "space_group": "Immm", "property": "electric field gradients and quadrupole couplings", "method": {"name": "r²SCAN", "program": "dft", "known_error": "In our tests on 74 crystals, none a known magnet or with a U, 83 quadrupole couplings lay typically 10% from the measured ones, but small ones can be far off, and in four salts with nearly degenerate d orbitals Fe's Mössbauer splittings were mostly 1.6 to 3 times too large."}, "notes": ["The gradients are for atoms at rest. Vzz is the tensor's principal value of largest size. A coupling is the size of eQVzz/h, for the isotope's tabulated quadrupole moment Q (Stone, IAEA, INDC(NDS)-0833, 2021). A site's number counts its element's sites in the structure's order.", "Spin–orbit coupling is left out, which can move the gradients at and beside In. In our tests it moved some heavy elements' by next to nothing, and Bi's in Bi₂Se₃ by over half."], "caution": "Some of these results are doubtful; see the notes after them.", "values": {"sites": {"Ba1": {"Vzz_1e21_V_per_m2": 12.7, "asymmetry": 0.29, "isotope": "137Ba", "quadrupole_coupling_size_MHz": 72.3, "highest_NQR_line_MHz": 36.6}, "Ba2": {"Vzz_1e21_V_per_m2": 7.97, "asymmetry": 0.02, "isotope": "137Ba", "quadrupole_coupling_size_MHz": 45.5, "highest_NQR_line_MHz": 22.7}, "Ba3": {"Vzz_1e21_V_per_m2": -11.4, "asymmetry": 0.45, "isotope": "137Ba", "quadrupole_coupling_size_MHz": 64.8, "highest_NQR_line_MHz": 33.5}, "In1": {"Vzz_1e21_V_per_m2": 9.18, "asymmetry": 0.14, "Vzz_axis": "along b", "isotope": "115In", "quadrupole_coupling_size_MHz": 171, "highest_NQR_line_MHz": 28.5}, "In2": {"Vzz_1e21_V_per_m2": 11.5, "asymmetry": 0.21, "Vzz_axis": "along c", "isotope": "115In", "quadrupole_coupling_size_MHz": 215, "highest_NQR_line_MHz": 35.7}, "Si1": {"Vzz_1e21_V_per_m2": 4.02, "asymmetry": 0.47}, "Si2": {"Vzz_1e21_V_per_m2": -1.99, "asymmetry": 0.83}}}, "structure": {"cell": {"a": 11.251, "b": 11.533, "c": 11.845}, "sites": [["Ba", "8l", 0, 0.207, 0.2284], ["Ba", "8m", 0.3042, 0, 0.3246], ["Ba", "8n", 0.2886, 0.1787, 0], ["In", "2a", 0, 0, 0], ["In", "2c", 0.5, 0.5, 0], ["Si", "4g", 0, 0.3882, 0], ["Si", "4j", 0.5, 0, 0.1039]], "relaxed_in": "r²SCAN", "starting_structure": "a calculated one from the Alexandria database"}, "ground_state": {"method": "r²SCAN", "program": "dft", "energy_above_hull_meV_per_atom": 46, "magnetic_order": "antiferromagnetic"}, "notes_on_the_results": {"notes": ["At In1, a coarser mesh of k-points changes the gradient by 12%.", "At In2, a coarser mesh of k-points changes the gradient by 22%.", "By Löwdin's projections, In1's p orbital along the axis of Vzz holds 0.65 electrons, and the two across it 0.88 each on average; In2's p orbital along the axis of Vzz holds 0.67 electrons, and the two across it 0.91 each on average. These counts move charge from anions to cations, so they compare only between sites with like neighbours, and to about 0.03 electron. In our tests such counts followed large changes of a gradient, but not always those of about 10%.", "At Ba1, Ba2, Ba3, Si1 and Si2, a coarser mesh of k-points may change the gradient by up to a quarter, or by 0.04 × 10²¹ V/m² where it is small.", "The gradients are those of the magnetic state, whose order, uneven filling of the orbitals or slight distortion can give a site a gradient or an asymmetry that the structure's symmetry forbids. Where it makes a site's atoms differ, the largest is given. Vzz runs from +7.25 to +7.97 at Ba2 and from −1.99 to +1.74 at Si2. An NQR line leaves out the hyperfine field of that order, which would split it.", "Where the asymmetry is near 1, Vzz's sign and axis say little.", "The remaining notes are on the crystal's structure and ground state.", "DFT often gives a metal weak moments that the real one lacks, so this one's may not be real.", "In its magnetic order, a distortion strains the crystal by up to 0.3% and shifts atoms by up to 0.05 Å, which is averaged out in the structure that is given."]}, "run_times": {"this_property": ["r²SCAN single point with electric field gradients, with its SCF unconverged (36 atoms, 75 k-points, spin-polarised): 29 min on 16 vCPUs (AMD EPYC).", "r²SCAN single point with electric field gradients (36 atoms, 75 k-points, spin-polarised): 56 min on 32 vCPUs (Intel Xeon).", "r²SCAN single point with electric field gradients (36 atoms, 48 k-points, spin-polarised): 11 min on 16 vCPUs (AMD EPYC).", "r²SCAN single point, with its SCF unconverged (36 atoms, 60 k-points, spin-polarised): 28 min on 16 vCPUs (AMD EPYC).", "r²SCAN single point (36 atoms, 60 k-points, spin-polarised): 19 min on 32 vCPUs (AMD EPYC).", "Together these used 59 vCPU-hours."]}}